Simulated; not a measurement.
{"material": "amorphous SiO₂/largely crystalline HfO₂ with an oxide layer of 50% Ag and 50% Lu, at 10.9×10¹⁴ cations/cm²", "family": "thinner and thicker dipole layers between amorphous silica and largely crystalline hafnia", "design": {"dopant": "Lu", "codopant": "Ag", "share": 50, "cations": 12}, "added_cations_1e14_per_cm2": {"Ag": 5.44, "Lu": 5.44}, "method": "Learned potentials made this structure. NEP89 quenched the two films, and PET-MAD relaxed them, and then, with every mass set to 25 u, melted the middle of the stack at 5000 K, held it at 3200 K for 4.5 ps, cooled it to 1400 K in 9 ps and then to 100 K, and relaxed it. r²SCAN at 500 eV (PAW, Γ point, dipole correction) then relaxed it for up to 12 steps, towards 0.12 eV/Å. Atoms tagged 0 stayed where the potentials put them, and those tagged 2 moved as one body. The undoped stacks' and crystalline oxides' values were calculated beforehand in the DFT code, with the same PAW files. A threshold shift is the vacuum step of a blank, which is the same stack with a layer of HfO₂, less this stack's. The blank's layer has as many cations as this one. What HSE06 adds to the blank is taken from a blank with eight. No cell was tested for whether bonds still join the silica to the hafnia.", "check_against_measurements": "At this dose the method failed its check. With La, Al and Y, mean shifts from the blank were 0.37 V off, where predicting no shift gives 0.29, though the three came out in the measured order. From the stack with no layer, which wasn't the check's zero, they were 0.20 V off. The measured values were interpolated or scaled from other doses, and the other elements and quantities are unchecked at this one. No measured shift was compared for Ag. No measured shift was compared for Lu.", "limits": "There is no silicon channel, gate metal or fixed charge, and the layer was put at the interface by hand. The potentials have no explicit long-range electrostatics. PET-MAD's energies favour large dipoles more than r²SCAN's do, so it probably exaggerates differences between layers. The slab's free faces can set its gap. The melt's height is fixed by an assumed volume for each oxide, which the added thickness mostly repeats.", "note": "This is one small glass. Its step scatters from glass to glass by 0.6 to 1.2 V, depending on the layer, so only the mean of many is a prediction. A state's shares are as the DFT code divides it among the atoms, and another division would give other shares.", "zero_of_the_shifts": "The blank only adds HfO₂ to HfO₂, which should shift nothing, yet its vacuum step lies 0.41 ± 0.05 V from that of the stack with no layer, for an unknown cause. So the zero of these shifts is unsure by about that much, and those from the blank were mostly more negative than the measured ones.", "threshold_shift_of_all_cells_V": {"mean": -1.001, "standard_error": 0.092, "cells": 122, "mean_from_the_stack_with_no_layer": -0.573}, "r2SCAN": {"vacuum_step_hafnia_less_silica_eV": -0.394, "slab_gap_eV": 2.571, "highest_filled_state_shares": {"O": 0.48, "Si": 0.02, "Hf": 0.0, "Ag": 0.49, "Lu": 0.02}, "lowest_empty_state_shares": {"O": 0.45, "Si": 0.04, "Hf": 0.04, "Ag": 0.43, "Lu": 0.04}, "threshold_shift_V": -1.522, "largest_force_left_eV_per_angstrom": 0.548, "dopants": {"Ag": {"effective_coordination_number": 2.49, "oxygen_bond_angstrom": 2.218, "share_of_its_oxygens_on_Si": 0.77, "share_of_its_oxygens_on_Hf": 0.31}, "Lu": {"effective_coordination_number": 4.82, "oxygen_bond_angstrom": 2.175, "share_of_its_oxygens_on_Si": 0.58, "share_of_its_oxygens_on_Hf": 0.46}}, "Si_O_Si_bridges": 37, "oxygens_on_one_Si": 22, "O_O_bonds": 0}, "structure_from_the_learned_potentials": {"cell_angstrom": [10.5, 10.5, 30.0], "elements": "O Si Si Si O O O Si O O O Si Si O Si O Si Si Si O Si O O Si O O O Si Si O O O O O Si O O Si O O Si O O O O Si O O Si O O O O Si O Si O O O Si Si O O Si O O O O O O O O O O O O O O O Hf O O O Hf O O O Hf O O Hf O Hf O O O O Hf O O O Hf O O Hf O O Hf Hf Hf O O O Hf O Hf O O O O O Hf Hf Hf Hf O O O Hf Hf O O Hf O O O Hf Hf Hf O Hf O O O O O Ag Ag Ag Lu O Lu Ag O O O Ag O O Lu O Lu O Ag Lu O O Lu", "tags": "001111000001101110010001101001100011101001111100110101001111100011011110122121111112121212212111211222211221211221212212121221111222122211212221111111111111111111111111", "positions_angstrom": [[3.377, 3.662, 5.932], [4.443, 4.417, 6.916], [6.559, 7.847, 9.77], [6.014, 9.649, 14.87], [7.585, 3.667, 12.56], [9.38, 5.557, 14.202], [4.053, 10.207, 8.381], [3.452, 9.07, 7.378], [10.32, 10.194, 5.746], [0.429, 7.787, 7.029], [9.6, 4.135, 7.244], [0.669, 0.44, 16.803], [5.133, 0.061, 9.539], [0.727, 4.237, 5.289], [6.471, 4.231, 11.58], [1.483, 5.359, 14.29], [0.232, 6.317, 14.724], [1.226, 7.245, 8.378], [0.24, 4.218, 8.362], [5.525, 5.261, 12.435], [5.361, 7.169, 6.861], [0.87, 9.965, 8.201], [9.397, 2.346, 5.255], [9.679, 7.683, 10.733], [0.701, 1.363, 10.024], [4.699, 8.564, 6.474], [7.769, 2.908, 8.878], [9.644, 3.925, 5.657], [10.428, 0.563, 8.876], [3.652, 7.149, 12.648], [8.864, 0.316, 9.368], [4.219, 6.012, 6.794], [7.773, 5.666, 7.888], [6.551, 6.678, 5.869], [1.516, 1.944, 11.335], [5.334, 3.324, 10.782], [9.712, 4.266, 9.641], [0.819, 9.331, 6.701], [6.322, 0.72, 14.349], [2.749, 7.837, 8.216], [1.814, 3.294, 6.135], [8.156, 7.758, 10.033], [4.308, 0.465, 10.834], [0.484, 7.813, 14.171], [8.628, 7.861, 17.288], [4.539, 6.289, 11.624], [6.019, 4.172, 6.524], [0.948, 5.666, 8.474], [7.6, 1.421, 9.55], [6.189, 1.055, 8.818], [9.992, 1.498, 7.623], [9.805, 6.332, 11.526], [1.41, 1.772, 5.725], [3.918, 3.824, 10.069], [2.364, 9.515, 6.25], [7.235, 5.285, 6.379], [0.844, 1.975, 16.335], [2.75, 2.834, 10.615], [0.419, 7.843, 9.677], [8.119, 4.476, 9.067], [9.497, 6.552, 17.572], [4.112, 3.984, 8.441], [5.928, 7.349, 8.389], [10.37, 1.303, 6.041], [5.617, 7.219, 10.899], [7.435, 1.311, 11.15], [1.483, 3.366, 7.733], [9.695, 9.017, 11.723], [6.254, 9.422, 10.041], [7.297, 5.007, 10.367], [3.665, 5.357, 10.608], [8.346, 4.826, 5.262], [0.033, 6.803, 18.838], [3.351, 5.339, 22.927], [10.35, 0.088, 22.924], [8.604, 7.324, 21.044], [6.85, 7.866, 22.737], [4.545, 9.212, 15.322], [0.163, 6.352, 16.396], [3.421, 7.412, 20.468], [3.948, 5.881, 19.033], [8.628, 1.19, 21.003], [6.705, 6.872, 19.135], [10.351, 3.865, 24.313], [2.651, 8.19, 18.735], [8.599, 2.571, 24.684], [7.602, 1.171, 18.221], [1.6, 1.202, 23.207], [4.519, 9.064, 20.574], [5.1, 7.824, 24.692], [3.351, 3.864, 24.31], [6.929, 9.805, 19.7], [5.102, 1.201, 23.207], [2.255, 4.214, 16.964], [1.556, 9.929, 15.893], [8.307, 2.766, 15.843], [3.349, 2.612, 22.724], [8.156, 0.92, 15.331], [9.149, 0.299, 13.73], [1.604, 5.011, 24.744], [3.35, 0.086, 22.921], [8.6, 6.457, 23.224], [1.6, 2.571, 24.678], [4.922, 1.198, 20.897], [3.164, 9.062, 16.854], [8.601, 10.268, 24.741], [10.351, 5.341, 22.931], [6.717, 8.063, 20.66], [10.349, 9.121, 24.32], [3.336, 0.039, 19.849], [6.656, 8.799, 13.629], [5.1, 2.57, 24.679], [10.343, 2.616, 22.726], [0.011, 7.952, 20.552], [5.101, 5.01, 24.742], [0.031, 0.723, 20.195], [10.341, 7.868, 22.738], [8.598, 7.825, 24.699], [9.616, 9.544, 19.408], [6.849, 2.614, 22.724], [4.881, 4.067, 20.966], [8.6, 1.204, 23.21], [6.832, 1.452, 20.11], [5.103, 6.453, 23.22], [6.852, 3.863, 24.312], [9.565, 0.079, 16.69], [1.603, 6.739, 21.07], [8.696, 5.198, 17.734], [8.102, 9.631, 18.032], [3.35, 9.119, 24.316], [6.852, 5.339, 22.929], [1.602, 10.266, 24.738], [1.664, 2.783, 18.16], [5.099, 10.266, 24.739], [1.598, 7.825, 24.691], [8.602, 5.012, 24.745], [5.733, 5.187, 19.612], [3.213, 3.157, 20.726], [6.851, 9.119, 24.318], [1.864, 4.163, 19.656], [1.601, 6.454, 23.221], [6.851, 0.086, 22.924], [3.348, 7.864, 22.736], [5.233, 6.613, 21.146], [5.095, 5.227, 15.184], [2.924, 7.145, 16.351], [3.561, 9.289, 12.042], [7.531, 6.782, 14.11], [5.256, 1.421, 12.545], [8.547, 3.171, 17.96], [0.61, 3.021, 12.156], [1.999, 6.055, 18.0], [1.07, 3.088, 14.451], [1.308, 0.452, 18.328], [1.823, 1.462, 20.98], [7.058, 9.788, 16.162], [4.508, 4.119, 16.946], [1.767, 0.665, 12.33], [6.855, 3.409, 19.324], [7.808, 10.005, 12.133], [4.114, 10.277, 18.06], [0.486, 9.724, 13.38], [3.39, 2.122, 18.99], [6.787, 4.118, 15.296], [3.408, 6.2, 14.582], [1.349, 9.545, 20.664], [10.274, 2.384, 18.972], [9.564, 4.476, 12.332]]}, "structure_after_r2SCAN": {"cell_angstrom": [10.5, 10.5, 30.0], "elements": "O Si Si Si O O O Si O O O Si Si O Si O Si Si Si O Si O O Si O O O Si Si O O O O O Si O O Si O O Si O O O O Si O O Si O O O O Si O Si O O O Si Si O O Si O O O O O O O O O O O O O O O Hf O O O Hf O O O Hf O O Hf O Hf O O O O Hf O O O Hf O O Hf O O Hf Hf Hf O O O Hf O Hf O O O O O Hf Hf Hf Hf O O O Hf Hf O O Hf O O O Hf Hf Hf O Hf O O O O O Ag Ag Ag Lu O Lu Ag O O O Ag O O Lu O Lu O Ag Lu O O Lu", "tags": "001111000001101110010001101001100011101001111100110101001111100011011110122121111112121212212111211222211221211221212212121221111222122211212221111111111111111111111111", "positions_angstrom": [[3.377, 3.662, 5.932], [4.443, 4.417, 6.916], [6.611, 7.867, 9.753], [6.411, 9.965, 14.5], [7.651, 3.685, 12.638], [9.676, 5.692, 14.003], [4.053, 10.207, 8.381], [3.452, 9.07, 7.378], [10.32, 10.194, 5.746], [0.429, 7.787, 7.029], [9.6, 4.135, 7.244], [1.111, 0.78, 16.327], [5.138, 0.062, 9.525], [0.727, 4.237, 5.289], [6.517, 4.148, 11.619], [1.833, 5.514, 13.91], [0.596, 6.411, 14.411], [1.226, 7.245, 8.378], [0.24, 4.218, 8.362], [5.55, 5.141, 12.528], [5.361, 7.169, 6.861], [0.87, 9.965, 8.201], [9.397, 2.346, 5.255], [9.7, 7.793, 10.66], [0.762, 1.345, 9.971], [4.699, 8.564, 6.474], [7.734, 2.954, 8.649], [9.644, 3.925, 5.657], [10.428, 0.563, 8.876], [3.933, 7.118, 12.828], [8.845, 0.382, 9.402], [4.219, 6.012, 6.794], [7.773, 5.666, 7.888], [6.551, 6.678, 5.869], [1.584, 2.013, 11.22], [5.352, 3.33, 10.775], [9.698, 4.229, 9.626], [0.819, 9.331, 6.701], [6.686, 1.032, 13.979], [2.749, 7.837, 8.216], [1.814, 3.294, 6.135], [8.23, 7.856, 9.866], [4.321, 0.428, 10.833], [0.663, 7.932, 13.908], [9.294, 8.331, 16.674], [4.685, 6.286, 11.704], [6.019, 4.172, 6.524], [0.948, 5.666, 8.474], [7.565, 1.528, 9.416], [6.166, 1.057, 8.749], [9.992, 1.498, 7.623], [9.721, 6.435, 11.441], [1.41, 1.772, 5.725], [3.97, 3.899, 10.065], [2.364, 9.515, 6.25], [7.235, 5.285, 6.379], [1.504, 2.252, 15.822], [2.796, 2.9, 10.528], [0.481, 7.87, 9.663], [8.119, 4.472, 9.032], [9.899, 6.937, 17.167], [4.112, 3.984, 8.441], [5.928, 7.349, 8.389], [10.37, 1.303, 6.041], [5.831, 7.13, 10.947], [7.419, 1.636, 11.002], [1.483, 3.366, 7.733], [9.827, 9.149, 11.579], [6.248, 9.428, 9.995], [7.358, 4.909, 10.402], [3.78, 5.427, 10.63], [8.346, 4.826, 5.262], [0.458, 7.193, 18.401], [3.875, 5.911, 22.318], [10.874, 0.66, 22.314], [9.068, 7.856, 20.445], [7.373, 8.439, 22.127], [4.889, 9.588, 14.772], [0.544, 6.393, 16.088], [3.969, 7.925, 19.915], [4.49, 6.595, 18.403], [9.125, 1.792, 20.388], [7.151, 7.786, 18.386], [10.874, 4.437, 23.703], [3.026, 8.752, 18.255], [9.123, 3.144, 24.074], [8.074, 1.648, 17.442], [2.124, 1.774, 22.597], [4.982, 9.634, 19.961], [5.623, 8.396, 24.083], [3.875, 4.436, 23.7], [7.406, 10.456, 19.167], [5.626, 1.773, 22.597], [2.746, 4.689, 16.366], [1.882, 10.173, 15.418], [9.084, 3.198, 15.278], [3.873, 3.185, 22.114], [8.459, 1.403, 15.062], [9.416, 0.586, 13.514], [2.128, 5.584, 24.134], [3.874, 0.658, 22.311], [9.124, 7.029, 22.614], [2.123, 3.143, 24.068], [5.447, 1.874, 20.318], [3.555, 9.332, 16.273], [9.124, 10.84, 24.131], [10.875, 5.913, 22.322], [7.184, 8.705, 20.098], [10.873, 9.693, 23.71], [3.649, 0.397, 19.138], [7.052, 9.064, 13.304], [5.624, 3.142, 24.069], [10.867, 3.189, 22.116], [0.493, 8.474, 19.995], [5.625, 5.583, 24.133], [0.51, 1.255, 19.663], [10.865, 8.44, 22.128], [9.121, 8.397, 24.089], [10.063, 10.049, 18.92], [7.373, 3.187, 22.115], [5.414, 4.748, 20.053], [9.124, 1.776, 22.6], [7.322, 2.009, 19.479], [5.626, 7.025, 22.611], [7.376, 4.436, 23.702], [10.012, 0.492, 16.228], [2.133, 7.252, 20.467], [8.841, 5.774, 17.482], [8.543, 9.972, 17.522], [3.874, 9.692, 23.706], [7.376, 5.912, 22.319], [2.125, 10.839, 24.128], [2.211, 3.22, 17.549], [5.623, 10.838, 24.129], [2.121, 8.397, 24.081], [9.126, 5.585, 24.135], [6.318, 5.89, 18.704], [3.934, 3.554, 20.094], [7.374, 9.691, 23.709], [2.544, 4.594, 19.028], [2.124, 7.026, 22.611], [7.375, 0.658, 22.314], [3.872, 8.436, 22.126], [5.835, 7.165, 20.492], [5.638, 5.326, 15.927], [3.314, 7.401, 15.922], [3.943, 9.234, 12.199], [8.268, 7.336, 13.778], [5.082, 1.523, 12.539], [9.06, 3.688, 17.374], [0.598, 3.112, 11.883], [2.439, 6.41, 17.672], [1.308, 3.296, 13.987], [1.739, 0.843, 17.848], [2.336, 1.986, 20.348], [7.396, 10.07, 15.8], [5.307, 3.387, 16.882], [1.93, 0.839, 12.275], [7.313, 3.875, 18.63], [8.097, 10.388, 11.936], [4.487, 10.675, 17.363], [0.687, 9.881, 13.272], [3.908, 2.448, 18.318], [7.352, 4.569, 14.955], [3.85, 5.814, 14.749], [1.806, 10.08, 20.154], [10.812, 2.913, 18.354], [9.581, 4.536, 12.18]]}, "run_times": ["melt and quench of 2 cells with the learned potential PET-MAD, 64 runs (168 atoms): 2,308 to 5,326 s each on 4 vCPUs (AMD EPYC, Intel Xeon).", "r²SCAN relaxation, 125 runs (168 atoms): 147 to 1,434 s each on 16 vCPUs (AMD EPYC, Intel Xeon).", "HSE06 single point, 4 runs (168 atoms): 546 to 1,213 s each on 16 vCPUs (AMD EPYC, Intel Xeon)."]}